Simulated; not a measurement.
{"formula": "Ba2LaTe3", "space_group": "C2/m", "property": "electric field gradients and quadrupole couplings", "method": {"name": "r²SCAN+rVV10", "program": "dft", "known_error": "In our tests on 74 crystals, 83 quadrupole couplings of various elements lay typically 10% from the measured ones, and within 25% four times in five, though small ones can be far off."}, "notes": ["The gradients are for atoms at rest. Vzz is the tensor's principal value of largest size. A coupling is the size of eQVzz/h, for the isotope's tabulated quadrupole moment Q (Stone, IAEA, INDC(NDS)-0833, 2021). A site's number counts its element's sites in the structure's order.", "Spin–orbit coupling is left out, which can move the gradients at and beside Te. In our tests it moved some heavy elements' by next to nothing, and Bi's in Bi₂Se₃ by over half."], "caution": "Some of these results are doubtful; see the notes after them.", "values": {"sites": {"Ba1": {"Vzz_1e21_V_per_m2": -4.26, "asymmetry": 0.12, "isotope": "137Ba", "quadrupole_coupling_size_MHz": 24.3, "highest_NQR_line_MHz": 12.2}, "Ba2": {"Vzz_1e21_V_per_m2": 1.78, "asymmetry": 0.24, "isotope": "137Ba", "quadrupole_coupling_size_MHz": 10.2, "highest_NQR_line_MHz": 5.14}, "Ba3": {"Vzz_1e21_V_per_m2": 2.17, "asymmetry": 0.99, "isotope": "137Ba", "quadrupole_coupling_size_MHz": 12.4, "highest_NQR_line_MHz": 7.12}, "La": {"Vzz_1e21_V_per_m2": 0.48, "asymmetry": 0.45, "Vzz_axis": "at 70° to its shortest bond (to Te)", "isotope": "139La", "quadrupole_coupling_size_MHz": 2.4, "highest_NQR_line_MHz": 0.504}, "Te1": {"Vzz_1e21_V_per_m2": -3.88, "asymmetry": 0.11}, "Te2": {"Vzz_1e21_V_per_m2": -3.86, "asymmetry": 0.13}}}, "structure": {"cell": {"a": 8.3, "b": 14.371, "c": 8.371, "beta": 109.35}, "sites": [["Ba", "2a", 0, 0, 0], ["Ba", "2d", 0, 0.5, 0.5], ["Ba", "4g", 0, 0.3375, 0], ["La", "4h", 0, 0.1676, 0.5], ["Te", "4i", 0.2313, 0, 0.732], ["Te", "8j", 0.2481, 0.1731, 0.2636]], "relaxed_in": "r²SCAN+rVV10", "starting_structure": "a calculated one from the Alexandria database"}, "ground_state": {"method": "r²SCAN+rVV10", "program": "dft", "energy_above_hull_meV_per_atom": 32, "magnetic_order": "none"}, "notes_on_the_results": {"notes": ["At La, a coarser mesh of k-points changes the gradient by 7%.", "At Ba1, Ba2, Ba3, Te1 and Te2, a coarser mesh of k-points may change the gradient by up to a quarter, or by 0.04 × 10²¹ V/m² where it is small.", "Where the asymmetry is near 1, Vzz's sign and axis say little.", "The remaining notes are on the crystal's structure and ground state.", "Another structure of this formula, one from OQMD in space group P-3m1, lies 6 meV per atom below the crystal."]}, "run_times": {"this_property": ["r²SCAN+rVV10 single point with electric field gradients, 2 runs (12 atoms): 21 s (192 k-points) and 61 s (8×8×8 k-mesh) on 16 vCPUs (Intel Xeon)."]}}